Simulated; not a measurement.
{"formula": "La2MgAu4Sn", "space_group": "P-3m1", "property": "electric field gradients and quadrupole couplings", "method": {"name": "r²SCAN", "program": "dft", "known_error": "These runs use's own PAW data, which differ from the ground state's."}, "notes": ["The gradients are for atoms at rest. Vzz is the tensor's principal value of largest size. A coupling is the size of eQVzz/h, for the isotope's tabulated quadrupole moment Q (Stone, IAEA, INDC(NDS)-0833, 2021). A site's number counts its element's sites in the structure's order.", "Spin–orbit coupling is left out, which can move the gradients at and beside Au and Sn. In our tests it moved some heavy elements' by next to nothing, and Bi's in Bi₂Se₃ by over half."], "caution": "Some of these results are doubtful; see the notes after them.", "values": {"sites": {"La": {"Vzz_1e21_V_per_m2": -2.34, "asymmetry": 0.0, "isotope": "139La", "quadrupole_coupling_size_MHz": 11.7, "highest_NQR_line_MHz": 2.5}, "Mg": {"Vzz_1e21_V_per_m2": 3.08, "asymmetry": 0.0, "isotope": "25Mg", "quadrupole_coupling_size_MHz": 14.8, "highest_NQR_line_MHz": 4.45}, "Au1": {"Vzz_1e21_V_per_m2": -2.23, "asymmetry": 0.0, "Vzz_axis": "along c (towards a neighbouring Au)", "isotope": "197Au", "quadrupole_coupling_size_MHz": 29.6, "highest_NQR_line_MHz": 14.8}, "Au2": {"Vzz_1e21_V_per_m2": 3.21, "asymmetry": 0.0, "Vzz_axis": "along c (along its bonds to Au and La)", "isotope": "197Au", "quadrupole_coupling_size_MHz": 42.5, "highest_NQR_line_MHz": 21.2}, "Sn": {"Vzz_1e21_V_per_m2": -9.0, "asymmetry": 0.0}}}, "structure": {"cell": {"a": 4.799, "c": 9.536}, "sites": [["La", "2d", "1/3", "2/3", 0.2567], ["Mg", "1a", 0, 0, 0], ["Au", "2d", "1/3", "2/3", 0.6096], ["Au", "2d", "1/3", "2/3", 0.9285], ["Sn", "1b", 0, 0, 0.5]], "relaxed_in": "r²SCAN", "starting_structure": "a calculated one from the Open Quantum Materials Database"}, "ground_state": {"method": "r²SCAN", "program": "dft", "energy_above_hull_meV_per_atom": 62, "magnetic_order": "none"}, "notes_on_the_results": {"notes": ["By Löwdin's projections in the DFT code, Au1's d orbitals hold 9.61 electrons, and dxy + dx²−y² − (dxz + dyz)/2 − dz² is −0.03, with z along the axis of Vzz; Au2's d orbitals hold 9.70 electrons, and dxy + dx²−y² − (dxz + dyz)/2 − dz² is +0.02, with z along the axis of Vzz. These counts move charge from anions to cations, so they compare only between sites with like neighbours, and to about 0.03 electron. A positive imbalance makes Vzz more positive, but uneven p orbitals, which aren't counted, often outweigh it.", "The gradient at Au1 and Au2 is less sure than the known error says. Those of linear gold(I) were 11 to 38% too small, and those of square-planar gold(III) up to 1.9 mm/s off, most of all where the measured one is near zero.", "At La, Mg and Sn, a coarser mesh of k-points may change the gradient by up to a quarter, or by 0.04 × 10²¹ V/m² where it is small."]}, "run_times": {"this_property": ["r²SCAN single point with electric field gradients (8 atoms, 2,601 k-points): 2.3 min on 4 vCPUs (Intel Xeon).", "r²SCAN single point with electric field gradients on a coarser k-mesh as a check (8 atoms, 1,125 k-points): 88 s on 4 vCPUs (Intel Xeon).", "r²SCAN single point (8 atoms, 576 k-points): 25 s on 4 vCPUs (AMD EPYC).", "Together these used 17 vCPU-minutes."]}}